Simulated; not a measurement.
{"formula": "Ni5As", "space_group": "C2/m", "property": "relaxed structure and formation energy", "method": {"name": "r²SCAN", "program": "dft", "known_error": "On magnetic metals in our tests, it missed measured formation enthalpies by 0.08 eV per atom and volumes by 2% on average. Its competing phases and elements may have used any of our builds. Put on one zero, their energies agreed within 0.13 meV per atom in nine of ten, but about one magnetic run in fifty ended in another state."}, "notes": ["A learned potential took the relaxation's first steps, and DFT finished it. No distortion of lower symmetry was looked for, except any that an order of spins or orbitals brings, so the crystal may be unstable against one.", "The hull is built from a list of measured and predicted phases of these elements, in the same method. Most of those were relaxed by a learned potential and then loosely by DFT, which in a few left the potential's cell as it was.", "In our tests the cohesive energies of 22 transition metals missed by 0.4 eV per atom on average, and a compound carries its elements' errors in proportion.", "The states at the Fermi level are averaged over about 0.1 eV.", "A label such as Ni1 counts that element's sites, in the structure's order.", "The formation energy is relative to ferromagnetic fcc Ni and black As (not its usual form).", "Our list of phases has no other structure of this formula, so none was compared."], "caution": "Some of these results are doubtful; see the notes after them.", "values": {"formation_energy_eV_per_atom": -0.064, "energy_above_hull_meV_per_atom": 63, "cohesive_energy_eV_per_atom": 4.42, "band_gap_eV": 0.0, "states_at_fermi_level_per_eV_per_atom": 1.05, "unenhanced_sommerfeld_coefficient_mJ_per_K2_per_mol_of_atoms": 2.47, "density_g_per_cm3": 9.23, "volume_Å3_per_atom": 11.05, "magnetic_order": "antiferromagnetic", "kind_of_order_is_decided_in_this_method": false, "net_moment_μB_per_formula_unit": 0.0, "dimensions_of_bonding": 3, "is_polar": false, "nearest_neighbours_Å": {"Ni–As": 2.28}, "neighbours": {"Ni1": "2 As at 2.31 Å and 8 Ni at 2.50 to 2.60 Å [2 more As at 2.91 Å]", "Ni2": "1 As at 2.39 Å and 11 Ni at 2.43 to 2.57 Å", "Ni3": "3 As (1 at 2.28, 1 at 2.69 and 1 at 2.80 Å) and 10 Ni at 2.50 to 2.84 Å", "Ni4": "2 As at 2.37 and 2.43 Å and 10 Ni at 2.43 to 2.57 Å", "As": "10 Ni at 2.28 to 2.80 Å"}, "lowest_mixture_of_other_formulas": [{"formula": "Ni12As5", "space_group": "I4/m", "share_of_atoms": 0.567, "formation_energy_eV_per_atom": -0.224, "structure_is_by_analogy": true}, {"formula": "Ni", "share_of_atoms": 0.433}], "energy_above_that_mixture_meV_per_atom": 63}, "structure": {"cell": {"a": 5.042, "b": 6.981, "c": 7.563, "beta": 95}, "sites": [["Ni", "4g", 0, 0.2041, 0], ["Ni", "4i", 0.2552, 0, 0.5104], ["Ni", "4i", 0.3176, 0, 0.8463], ["Ni", "8j", 0.019, 0.2412, 0.6662], ["As", "4i", 0.2396, 0, 0.1942]], "relaxed_in": "r²SCAN", "before_relaxation": {"source": "a calculated one, made by putting other elements into a structure from the Materials Project or the Crystallography Open Database and relaxing it with the learned potential PET-OMat", "space_group": "C2/m", "cell": {"a": 5.039, "b": 7.156, "c": 7.599, "beta": 96.34}, "sites": [["Ni", "4g", 0, 0.2036, 0], ["Ni", "4i", 0.2537, 0, 0.5116], ["Ni", "4i", 0.3209, 0, 0.8499], ["Ni", "8j", 0.0223, 0.2431, 0.6671], ["As", "4i", 0.2338, 0, 0.2]]}}, "notes_on_the_results": {"notes": ["Through its 1 to 3 As, each Ni shares edges with 0 to 4 Ni, and corners with 9 to 19 Ni (Ni–As–Ni 58 to 170°).", "The relaxed crystal is itself among the listed phases, one built by analogy with a form of Pd₅As.", "The magnetic order is undecided, since the lowest states are too close to rank with confidence. DFT often gives a metal weak moments that the real one lacks, so this one's may not be real."]}, "run_times": {"relaxation_and_ground_state": ["The learned potential PET-OMat, first guess at the structure, which DFT may not use (12 atoms): 9 s on 4 vCPUs (Intel Xeon).", "r²SCAN single point (12 atoms, 72 k-points, spin-polarised): 22 s on 4 vCPUs (Intel Xeon).", "r²SCAN single point, 30 runs: from 5 s (12 atoms, 384 k-points, light settings) to 1.7 min (12 atoms, 384 k-points, spin-polarised, light settings) on 16 vCPUs, summing to 26 min.", "r²SCAN relaxation (12 atoms, 288 k-points, spin-polarised, 7 steps): 43 s on 16 vCPUs (AMD EPYC).", "r²SCAN single point, 3 runs (24 atoms, spin-polarised, light settings): from 84 s (192 k-points) to 97 s (180 k-points) on 16 vCPUs (AMD EPYC), summing to 4.6 min.", "r²SCAN single point (12 atoms, 384 k-points, spin-polarised, light settings): 6.8 min on 32 vCPUs (Intel Xeon).", "r²SCAN single point with band energies, 2 runs (24 atoms, 384 k-points, spin-polarised): 3.2 min (bands at 137 k-points) and 3.7 min (bands at 136 k-points) on 16 vCPUs (Intel Xeon).", "Together these used 14 vCPU-hours."]}}